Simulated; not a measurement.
{"formula": "Zr6RhGa2", "space_group": "P-62m", "property": "relaxed structure and formation energy", "method": {"name": "r²SCAN", "program": "dft", "known_error": "On alloys and other crystals with few anions or none in our tests, it missed measured formation enthalpies by 0.05 eV per atom and volumes by 1.5% on average. Its competing phases and elements may have used one too. Put on one zero, their energies agreed within 0.13 meV per atom in nine of ten, but about one magnetic run in fifty ended in another state."}, "notes": ["A learned potential took the relaxation's first steps, and DFT finished it. No distortion of lower symmetry was looked for, except any that an order of spins or orbitals brings, so the crystal may be unstable against one.", "The hull is built from a list of measured and predicted phases of these elements, in the same method. Most of those were relaxed by a learned potential and then loosely by DFT, which in a few left the potential's cell as it was.", "In our tests the cohesive energies of 22 transition metals missed by 0.4 eV per atom on average, and a compound carries its elements' errors in proportion.", "The states at the Fermi level are averaged over about 0.1 eV.", "A label such as Zr1 counts that element's sites, in the structure's order.", "The formation energy is relative to ω-Zr (lower in r²SCAN than its usual form), fcc Rh and α-Ga.", "Our list of phases has no other structure of this formula, so none was compared."], "structure": {"cell": {"a": 7.906, "c": 3.383}, "sites": [["Zr", "3f", 0.4056, 0, 0], ["Zr", "3g", 0.7402, 0, 0.5], ["Rh", "1a", 0, 0, 0], ["Ga", "2d", "1/3", "2/3", 0.5]], "relaxed_in": "r²SCAN", "before_relaxation": {"source": "a calculated one from the Alexandria database", "space_group": "P-62m", "cell": {"a": 7.954, "c": 3.376}, "sites": [["Zr", "3f", 0.4043, 0, 0], ["Zr", "3g", 0.7379, 0, 0.5], ["Rh", "1a", 0, 0, 0], ["Ga", "2d", "1/3", "2/3", 0.5]]}}, "values": {"formation_energy_eV_per_atom": -0.538, "energy_above_hull_meV_per_atom": 12, "cohesive_energy_eV_per_atom": 5.57, "band_gap_eV": 0.0, "states_at_fermi_level_per_eV_per_atom": 1.12, "unenhanced_sommerfeld_coefficient_mJ_per_K2_per_mol_of_atoms": 2.64, "density_g_per_cm3": 7.16, "volume_Å3_per_atom": 20.35, "magnetic_order": "none", "dimensions_of_bonding": 3, "is_polar": false, "nearest_neighbours_Å": {"Zr–Rh": 2.66, "Zr–Ga": 2.94}, "neighbours": {"Zr1": "4 Ga at 2.94 Å, 8 Zr (2 at 3.14, 4 at 3.28 and 2 at 3.38 Å) and 1 Rh at 3.21 Å", "Zr2": "2 Rh at 2.66 Å (79° apart), 2 Ga at 2.97 Å and 10 Zr at 3.14 to 3.56 Å", "Rh": "9 Zr (6 at 2.66 and 3 at 3.21 Å)", "Ga": "9 Zr (6 at 2.94 and 3 at 2.97 Å)"}, "shortest_distances_of_other_pairs_Å": {"Rh–Rh": 3.38, "Ga–Ga": 3.38}, "lowest_mixture_of_other_formulas": [{"formula": "Zr2Ga", "space_group": "I4/mcm", "share_of_atoms": 0.667, "formation_energy_eV_per_atom": -0.53, "structure_is_from": "the Materials Project"}, {"formula": "Zr7Rh3", "space_group": "P6_3mc", "share_of_atoms": 0.278, "formation_energy_eV_per_atom": -0.532, "structure_is_from": "Alexandria"}, {"formula": "ZrRh", "space_group": "Pnma", "share_of_atoms": 0.056, "formation_energy_eV_per_atom": -0.871, "structure_is_from": "the Materials Project"}], "energy_above_that_mixture_meV_per_atom": 12}, "notes_on_the_results": {"notes": ["The relaxed crystal is itself among the listed phases, one built by analogy with a form of Zr₆CoGa₂.", "No lower state came from starting with parallel or opposed spins."]}, "run_times": {"relaxation_and_ground_state": ["The learned potential PET-MAD, first guess at the structure, which DFT may not use (9 atoms): 16 s on 4 vCPUs (Intel Xeon).", "r²SCAN single point, 15 runs (9 atoms): from 12 s (275 k-points, light settings) to 54 s (275 k-points, spin-polarised, light settings) on 4 vCPUs, summing to 7.3 min.", "r²SCAN single point, 4 runs (18 atoms, spin-polarised, light settings): from 16 s (150 k-points) to 60 s (198 k-points) on 16 vCPUs (AMD EPYC), summing to 2.4 min.", "r²SCAN relaxation (9 atoms, 275 k-points, 5 steps): 28 s on 4 vCPUs (AMD EPYC).", "r²SCAN relaxation (9 atoms, 735 k-points, 4 steps): 15 s on 16 vCPUs (AMD EPYC).", "r²SCAN single point with band energies (9 atoms, 300 k-points, bands at 140 k-points): 13 s on 16 vCPUs (AMD EPYC).", "Together these used 78 vCPU-minutes."]}}